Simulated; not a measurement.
{"formula": "YI3", "space_group": "R-3", "property": "band gap under pressure", "method": {"name": "r²SCAN+rVV10, from cells of slightly less and more volume with the shape and atoms relaxed, at 0 K", "program": "dft", "known_error": "In our tests of r²SCAN on nine mostly stiff crystals without moments, the gap's dE/d ln V was on average 1.0 eV from the measured one and its dE/dP 7 meV per GPa, though a soft crystal's error per GPa can be many times that."}, "notes": ["Its molecules, chains or layers are only weakly bound to one another, so the modulus, and any slope per GPa, is rough.", "The slopes leave out spin–orbit coupling, which can change them.", "The remaining notes are on the crystal's structure and ground state.", "The gap of a halide in r²SCAN+rVV10 is typically 25 to 35% too narrow, by our tests.", "With spin–orbit coupling a gap in r²SCAN+rVV10 is usually too narrow, so it needn't be nearer the real one than the gap without."], "values": {"gap_slope_with_pressure_meV_per_GPa": -294, "gap_slope_with_log_volume_eV": 3.45, "least_direct_gap_slope_with_log_volume_eV": 1.9, "hydrostatic_bulk_modulus_GPa": 11.8}, "structure": {"cell": {"a": 7.493, "c": 20.812}, "sites": [["Y", "6c", 0, 0, 0.1663], ["I", "18f", 0.0009, 0.3423, 0.4158]], "relaxed_in": "r²SCAN+rVV10", "starting_structure": "a measured one from the Crystallography Open Database"}, "ground_state": {"method": "r²SCAN+rVV10", "program": "dft", "energy_above_hull_meV_per_atom": 0, "band_gap_eV": 3.09, "band_gap_with_spin_orbit_eV": 2.77, "magnetic_order": "none"}, "notes_on_the_results": {"notes": ["With 2% less and more volume (steps of 0.02 in ln V), and the shape and atoms relaxed, the pressure changes by +0.25 and −0.22 GPa, which is a bulk modulus of 11.8 GPa. Each 1% of volume changes a by 0.27% and c by 0.46%.", "The r²SCAN+rVV10 gap changes by −71 meV when squeezed and by +68 meV when stretched, so dE/d ln V is 3.45 eV and dE/dP is −293.6 meV per GPa.", "The least direct gap changes by −39 meV when squeezed and by +37 meV when stretched, so its dE/d ln V is 1.90 eV and its dE/dP is −161.8 meV per GPa."]}, "run_times": {"this_property": ["r²SCAN+rVV10 relaxation in a fixed cell, 5 runs (8 atoms, 5×5×5 k-mesh): from 7 s (1 step) to 11 s (3 steps) on 16 vCPUs (AMD EPYC), summing to 44 s.", "r²SCAN+rVV10 single point with band energies, 3 runs (8 atoms, 3×3×3 k-mesh, bands at 15 k-points): 10 to 12 s each on 4 vCPUs (AMD EPYC), summing to 32 s.", "Together these used 14 vCPU-minutes."]}}